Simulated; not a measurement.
{"pair": "Ni–Ga", "atomic_numbers": [28, 31], "series": ["Short-range repulsion between Ni and another atom", "Short-range repulsion between Ga and another atom"], "about": "The energy of two neutral atoms as they're pushed together, over that of the separate atoms in the same method. It sets how an ion scatters and slows in plasma etching, sputtering and implantation. Each value is that of the lowest electronic state found with the nuclei at rest. A real collision can be too fast to stay in that state, and can eject electrons, and in a solid the neighbours change the last few eV.", "method": "All-electron calculations in PySCF, spin-unrestricted, with scalar relativity (spin-free X2C), Gaussian nuclei, density fitting and no spin–orbit coupling. The basis is Dyall's uncontracted all-electron triple-zeta one, to which we added even-tempered diffuse functions, and d and f functions in its gaps. It has no counterpoise correction. Of the functionals, r²SCAN is the main one, and only ωB97M-V has a term for dispersion.", "search": "At each distance r²SCAN searched the spins and the numbers of filled σ, π, δ and φ orbitals, in the like double-zeta basis, with real orbitals and the symmetry C2v. It moved one electron at a time, tried the neighbouring distances' configurations and orbitals, and tried opposite spins on the two atoms. The other methods ranked up to twelve of its configurations within 2 eV of its lowest, in that basis. Its own lowest few and each of theirs were then run in the triple-zeta basis, where each method gives its lowest. They all start from r²SCAN's orbitals, so they can miss a state that it puts higher or lacks, as where Hartree–Fock would part the two spins further, or slide into another of the same symmetry. No solution's stability was tested, so one may be a saddle point, and too high. For each free atom, up to eight within 2 eV were run in every method. A d-block atom was also run from every high-spin filling of its s and d orbitals, and of their hybrids. Under about 100 eV, Hartree–Fock then made a like search of its own for the pair, and gives the lower of its two results. MP2 and CCSD(T) weren't run on that search's states.", "correlated_methods": "CCSD(T) is unrestricted MP2 in the triple-zeta basis, plus the difference between CCSD(T) and MP2 in the double-zeta one, without its highest empty orbitals. For the pair it's the lowest over the configurations that are lowest in r²SCAN, ωB97M-V or MP2. A run with an amplitude over 0.6 has broken down, and isn't counted, for the pair or for an atom. CCSD(T) also needs the same Hartree–Fock determinant in both bases. So under 100 eV it isn't given where a jump in the difference between their MP2 correlation energies suggests otherwise, as at about 0.2% of points. MP2 and CCSD(T) correlate the outer 23 of the 59 electrons, and are given only at distances where a gap still lies between those and the rest. In MP2 tests of four heavy pairs that freeze shallow shells, that raised the repulsion by up to 4% at 20 to 110 eV, and by up to 16% at a few eV.", "formulas": "ZBL, Kr–C and Molière aren't calculations of this pair. They're the general screened Coulomb formulas that simulators of sputtering and implantation use, with the last two on Firsov's screening length, as in SDTrimSP's manual (Mutzke et al., report IPP 2019-02).", "numerical_checks": "A sample of 89 pairs was searched again, about twice as widely. Atoms with open d shells are the hardest to search, and there is one such atom in 39 of those pairs, and two in 14. Of the sample's 1845 distances, the second search was over 0.05 eV lower at 5 (at worst by 0.08 eV, for Mg–La at 2.2 Å, or 4% of its energy of 2.11 eV), and the first at 4 (at worst by 0.12 eV, for Br–Zr at 2 Å, or 7.1% of its energy of -1.67 eV). At 24 test geometries of 12 pairs, a much finer grid, exact integrals on the same density, and dropping fewer nearly dependent functions each moved r²SCAN's repulsion by at most 0.004 eV, and at most 0.7%.", "lab_check": "This sort of pair hasn't been checked against measurements, which we have only for pairs of noble gases. Pairs of noble gases missed our check against 26 curves of 14 pairs, which were fitted to the scattering of fast beams between 1954 and 1974, and mostly come from one review (Leonas, Sov. Phys. Usp. 15, 266 (1973)). At the middles of those curves, from 0.4 to 78 eV, r²SCAN's closest approach is off by a mean 5.4% (the mark was 5%, the signed mean is +3.7% and the worst 13%), CCSD(T)'s by 5.4% and the ZBL formula's by 9.7%. In its changes between pairs, of a mean 0.61 Å, r²SCAN is off by 21% (the mark was a third), with the right sign in 219 of the 222 over 0.1 Å.", "doubts": ["Some of these results are doubtful; see the notes after them."], "free_atoms_in_r²SCAN": {"Ni": {"spin": 2, "highest_filled_level_eV": -5.01}, "Ga": {"spin": 1, "highest_filled_level_eV": -3.18}}, "energies_eV": [{"distance_Å": 0.25, "r²SCAN": 9032.6, "LDA": 9013.0, "PBE0": 9028.1, "ωB97M-V": 9032.8, "Hartree–Fock": 9038.0, "MP2": 9039.4, "ZBL": 9233.2, "Kr–C": 9199.0, "Molière": 9171.3}, {"distance_Å": 0.3, "r²SCAN": 5880.2, "LDA": 5864.7, "PBE0": 5876.4, "ωB97M-V": 5880.8, "Hartree–Fock": 5882.9, "MP2": 5886.0, "ZBL": 6000.2, "Kr–C": 6029.8, "Molière": 6213.8}, {"distance_Å": 0.35, "r²SCAN": 4009.2, "LDA": 3997.2, "PBE0": 4006.6, "ωB97M-V": 4010.1, "Hartree–Fock": 4012.9, "ZBL": 4069.0, "Kr–C": 4115.0, "Molière": 4406.6}, {"distance_Å": 0.4, "r²SCAN": 2692.2, "LDA": 2683.5, "PBE0": 2689.9, "ωB97M-V": 2692.9, "Hartree–Fock": 2691.4, "ZBL": 2852.8, "Kr–C": 2895.8, "Molière": 3227.5}, {"distance_Å": 0.45, "r²SCAN": 1858.5, "LDA": 1852.1, "PBE0": 1857.0, "ωB97M-V": 1859.5, "Hartree–Fock": 1856.9, "ZBL": 2054.5, "Kr–C": 2088.6, "Molière": 2419.8}, {"distance_Å": 0.5, "r²SCAN": 1324.3, "LDA": 1319.4, "PBE0": 1323.3, "ωB97M-V": 1325.4, "Hartree–Fock": 1322.9, "ZBL": 1512.4, "Kr–C": 1537.4, "Molière": 1845.9}, {"distance_Å": 0.6, "r²SCAN": 733.3, "LDA": 729.7, "PBE0": 733.2, "ωB97M-V": 734.8, "Hartree–Fock": 735.3, "ZBL": 863.1, "Kr–C": 875.1, "Molière": 1114.1}, {"distance_Å": 0.7, "r²SCAN": 432.1, "LDA": 429.2, "PBE0": 432.6, "ωB97M-V": 434.1, "Hartree–Fock": 435.8, "MP2": 435.0, "CCSD(T)": 434.6, "ZBL": 518.9, "Kr–C": 524.4, "Molière": 695.3}, {"distance_Å": 0.8, "r²SCAN": 257.5, "LDA": 255.0, "PBE0": 258.2, "ωB97M-V": 259.2, "Hartree–Fock": 262.0, "MP2": 259.0, "CCSD(T)": 259.4, "ZBL": 324.3, "Kr–C": 326.7, "Molière": 443.8}, {"distance_Å": 0.9, "r²SCAN": 154.4, "LDA": 152.5, "PBE0": 155.2, "ωB97M-V": 155.9, "Hartree–Fock": 158.5, "MP2": 155.4, "CCSD(T)": 155.8, "ZBL": 208.8, "Kr–C": 209.6, "Molière": 288.1}, {"distance_Å": 1.0, "r²SCAN": 93.72, "LDA": 91.86, "PBE0": 94.68, "ωB97M-V": 95.26, "Hartree–Fock": 98.73, "MP2": 94.32, "CCSD(T)": 94.87, "ZBL": 137.8, "Kr–C": 137.6, "Molière": 189.4}, {"distance_Å": 1.1, "r²SCAN": 56.49, "LDA": 54.26, "PBE0": 57.46, "ωB97M-V": 57.94, "Hartree–Fock": 61.22, "MP2": 55.41, "CCSD(T)": 57.3, "ZBL": 92.85, "Kr–C": 91.91, "Molière": 125.7}, {"distance_Å": 1.2, "r²SCAN": 33.46, "LDA": 31.43, "PBE0": 34.39, "ωB97M-V": 34.8, "Hartree–Fock": 39.17, "MP2": 32.86, "CCSD(T)": 34.43, "ZBL": 63.71, "Kr–C": 62.22, "Molière": 84.2}, {"distance_Å": 1.3, "r²SCAN": 19.57, "LDA": 17.7, "PBE0": 20.46, "ωB97M-V": 20.83, "Hartree–Fock": 25.66, "MP2": 18.21, "CCSD(T)": 20.16, "ZBL": 44.45, "Kr–C": 42.58, "Molière": 56.77}, {"distance_Å": 1.4, "r²SCAN": 11.06, "LDA": 9.28, "PBE0": 11.91, "ωB97M-V": 12.24, "Hartree–Fock": 16.87, "MP2": 9.482, "CCSD(T)": 11.67, "ZBL": 31.48, "Kr–C": 29.39, "Molière": 38.51}, {"distance_Å": 1.5, "r²SCAN": 5.766, "LDA": 4.058, "PBE0": 6.586, "ωB97M-V": 6.892, "Hartree–Fock": 11.27, "MP2": 4.024, "CCSD(T)": 6.36, "ZBL": 22.6, "Kr–C": 20.42, "Molière": 26.26}, {"distance_Å": 1.6, "r²SCAN": 2.48, "LDA": 0.824, "PBE0": 3.274, "ωB97M-V": 3.554, "Hartree–Fock": 7.7, "MP2": 0.587, "CCSD(T)": 3.044, "ZBL": 16.44, "Kr–C": 14.27, "Molière": 17.98}, {"distance_Å": 1.8, "r²SCAN": -0.728, "LDA": -2.305, "PBE0": 0.021, "ωB97M-V": 0.263, "Hartree–Fock": 3.906, "MP2": -2.796, "CCSD(T)": -0.23, "ZBL": 9.002, "Kr–C": 7.066, "Molière": 8.53}, {"distance_Å": 2.0, "r²SCAN": -1.826, "LDA": -3.247, "PBE0": -1.496, "ωB97M-V": -1.314, "Hartree–Fock": 1.835, "MP2": -3.774, "CCSD(T)": -1.478, "ZBL": 5.125, "Kr–C": 3.548, "Molière": 4.097}], "closest_approach": {"about": "The turning point of a head-on collision with that energy in the centre-of-mass frame, by interpolating each method's energies.", "values": [{"energy_eV": 1, "distance_Å": {"r²SCAN": 1.668, "LDA": 1.593, "PBE0": 1.721, "ωB97M-V": 1.74, "MP2": 1.585, "CCSD(T)": 1.701, "ZBL": 2.646, "Kr–C": 2.376, "Molière": 2.392}, "formulas'_errors_in_%_of_r²SCAN's_distance": {"ZBL": 58.6, "Kr–C": 42.4, "Molière": 43.4}, "of_the_methods_but_Hartree–Fock": {"spread_in_%_of_r²SCAN's_distance": 9.3, "against_ZBL": "all stop the atoms closer together"}}, {"energy_eV": 3, "distance_Å": {"r²SCAN": 1.58, "LDA": 1.528, "PBE0": 1.611, "ωB97M-V": 1.623, "Hartree–Fock": 1.872, "MP2": 1.525, "CCSD(T)": 1.602, "ZBL": 2.202, "Kr–C": 2.049, "Molière": 2.086}, "formulas'_errors_in_%_of_r²SCAN's_distance": {"ZBL": 39.3, "Kr–C": 29.7, "Molière": 32.0}, "of_the_methods_but_Hartree–Fock": {"spread_in_%_of_r²SCAN's_distance": 6.2, "against_ZBL": "all stop the atoms closer together"}}, {"energy_eV": 10, "distance_Å": {"r²SCAN": 1.417, "LDA": 1.389, "PBE0": 1.431, "ωB97M-V": 1.436, "Hartree–Fock": 1.531, "MP2": 1.393, "CCSD(T)": 1.427, "ZBL": 1.764, "Kr–C": 1.701, "Molière": 1.757}, "formulas'_errors_in_%_of_r²SCAN's_distance": {"ZBL": 24.5, "Kr–C": 20.1, "Molière": 24.0}, "of_the_methods_but_Hartree–Fock": {"spread_in_%_of_r²SCAN's_distance": 3.3, "against_ZBL": "all stop the atoms closer together"}}, {"energy_eV": 30, "distance_Å": {"r²SCAN": 1.221, "LDA": 1.208, "PBE0": 1.227, "ωB97M-V": 1.229, "Hartree–Fock": 1.263, "MP2": 1.216, "CCSD(T)": 1.226, "ZBL": 1.414, "Kr–C": 1.394, "Molière": 1.465}, "formulas'_errors_in_%_of_r²SCAN's_distance": {"ZBL": 15.9, "Kr–C": 14.2, "Molière": 20.0}, "of_the_methods_but_Hartree–Fock": {"spread_in_%_of_r²SCAN's_distance": 1.7, "against_ZBL": "all stop the atoms closer together"}}, {"energy_eV": 100, "distance_Å": {"r²SCAN": 0.987, "LDA": 0.983, "PBE0": 0.989, "ωB97M-V": 0.99, "Hartree–Fock": 0.997, "MP2": 0.989, "CCSD(T)": 0.989, "ZBL": 1.081, "Kr–C": 1.079, "Molière": 1.157}, "formulas'_errors_in_%_of_r²SCAN's_distance": {"ZBL": 9.5, "Kr–C": 9.3, "Molière": 17.2}, "of_the_methods_but_Hartree–Fock": {"spread_in_%_of_r²SCAN's_distance": 0.7, "against_ZBL": "all stop the atoms closer together"}}, {"energy_eV": 300, "distance_Å": {"r²SCAN": 0.77, "LDA": 0.769, "PBE0": 0.771, "ωB97M-V": 0.771, "Hartree–Fock": 0.773, "MP2": 0.772, "CCSD(T)": 0.772, "ZBL": 0.817, "Kr–C": 0.819, "Molière": 0.89}, "formulas'_errors_in_%_of_r²SCAN's_distance": {"ZBL": 6.1, "Kr–C": 6.3, "Molière": 15.6}, "of_the_methods_but_Hartree–Fock": {"spread_in_%_of_r²SCAN's_distance": 0.4, "against_ZBL": "all stop the atoms closer together"}}, {"energy_eV": 1000, "distance_Å": {"r²SCAN": 0.546, "LDA": 0.545, "PBE0": 0.546, "ωB97M-V": 0.546, "Hartree–Fock": 0.546, "ZBL": 0.573, "Kr–C": 0.575, "Molière": 0.622}, "formulas'_errors_in_%_of_r²SCAN's_distance": {"ZBL": 5.0, "Kr–C": 5.4, "Molière": 14.1}, "of_the_methods_but_Hartree–Fock": {"spread_in_%_of_r²SCAN's_distance": 0.2, "against_ZBL": "all stop the atoms closer together"}}, {"energy_eV": 3000, "distance_Å": {"r²SCAN": 0.3862, "LDA": 0.3858, "PBE0": 0.3861, "ωB97M-V": 0.3862, "Hartree–Fock": 0.3862, "ZBL": 0.3927, "Kr–C": 0.3948, "Molière": 0.4124}, "formulas'_errors_in_%_of_r²SCAN's_distance": {"ZBL": 1.7, "Kr–C": 2.2, "Molière": 6.8}, "of_the_methods_but_Hartree–Fock": {"spread_in_%_of_r²SCAN's_distance": 0.1, "against_ZBL": "all stop the atoms closer together"}}]}, "momentum_transfer_cross_section": {"about": "The classical scattering integral of 1 − cos θ over the impact area, at that energy in the centre-of-mass frame, by our own quadrature. A calculated curve counts only where it's positive, so the pair's attraction is left out. The nuclear stopping is the energy that the moving atom loses to one at rest, integrated over the impact area, and so is that area times half its loss in a head-on collision. It's for the elements' mean masses, and leaves out electronic stopping.", "values": [{"energy_eV": 100, "area_Å²": {"r²SCAN": 3.53, "LDA": 3.49, "PBE0": 3.54, "ωB97M-V": 3.55, "MP2": 3.53, "CCSD(T)": 3.54, "ZBL": 4.33, "Kr–C": 4.29, "Molière": 4.87}, "formulas'_errors_in_%_of_r²SCAN's_area": {"ZBL": 22.7, "Kr–C": 21.8, "Molière": 38.1}, "nuclear_stopping": {"Ni on Ga": {"energy_in_the_laboratory_eV": 184, "eV_Å²": {"r²SCAN": 322.0, "ZBL": 395.0}}, "Ga on Ni": {"energy_in_the_laboratory_eV": 219, "eV_Å²": {"r²SCAN": 383.0, "ZBL": 470.0}}}}, {"energy_eV": 300, "area_Å²": {"r²SCAN": 2.23, "LDA": 2.22, "PBE0": 2.23, "ωB97M-V": 2.24, "MP2": 2.24, "CCSD(T)": 2.24, "ZBL": 2.55, "Kr–C": 2.56, "Molière": 3.0}, "formulas'_errors_in_%_of_r²SCAN's_area": {"ZBL": 14.2, "Kr–C": 14.7, "Molière": 34.5}, "nuclear_stopping": {"Ni on Ga": {"energy_in_the_laboratory_eV": 553, "eV_Å²": {"r²SCAN": 611.0, "ZBL": 698.0}}, "Ga on Ni": {"energy_in_the_laboratory_eV": 656, "eV_Å²": {"r²SCAN": 726.0, "ZBL": 830.0}}}}, {"energy_eV": 1000, "area_Å²": {"r²SCAN": 1.19, "LDA": 1.18, "PBE0": 1.18, "ωB97M-V": 1.19, "ZBL": 1.31, "Kr–C": 1.32, "Molière": 1.56}, "formulas'_errors_in_%_of_r²SCAN's_area": {"ZBL": 10.1, "Kr–C": 11.0, "Molière": 31.5}, "nuclear_stopping": {"Ni on Ga": {"energy_in_the_laboratory_eV": 1842, "eV_Å²": {"r²SCAN": 1080.0, "ZBL": 1190.0}}, "Ga on Ni": {"energy_in_the_laboratory_eV": 2188, "eV_Å²": {"r²SCAN": 1290.0, "ZBL": 1420.0}}}}, {"energy_eV": 3000, "area_Å²": {"r²SCAN": 0.602, "LDA": 0.601, "PBE0": 0.602, "ωB97M-V": 0.602, "ZBL": 0.643, "Kr–C": 0.651, "Molière": 0.739}, "formulas'_errors_in_%_of_r²SCAN's_area": {"ZBL": 6.8, "Kr–C": 8.0, "Molière": 22.7}, "nuclear_stopping": {"Ni on Ga": {"energy_in_the_laboratory_eV": 5525, "eV_Å²": {"r²SCAN": 1650.0, "ZBL": 1760.0}}, "Ga on Ni": {"energy_in_the_laboratory_eV": 6564, "eV_Å²": {"r²SCAN": 1960.0, "ZBL": 2100.0}}}}]}, "electronic_states": {"about": "In r²SCAN. The screening is the energy as a share of the bare nuclei's repulsion. The spin is the excess of electrons with one spin over those with the other, or 2S. Where S² is well over S(S + 1), the determinant mixes several spin states, and its spin needn't be the true ground state's. Other methods' spins are given where their lowest configuration's differs. A dipole is positive if the second atom's end is. The next configuration's energy is over the lowest's, and is given only where one that was run lies within 1 eV. It has to differ in its numbers of σ, π, δ or φ electrons, or of doubly filled orbitals.", "values": [{"distance_Å": 0.25, "screening": 0.181, "electrons": "24 σ, 24 π, 11 δ", "spin": 1, "S²": 0.78, "highest_filled_level_eV": -5.01, "dipole_D": -2.98, "spin_in_other_methods": {"Hartree–Fock": 3, "MP2": 3}, "next_configuration_eV": 0.05, "starts_tried": 18}, {"distance_Å": 0.3, "screening": 0.141, "electrons": "25 σ, 24 π, 10 δ", "spin": 3, "S²": 3.75, "highest_filled_level_eV": -5.31, "dipole_D": -0.63, "starts_tried": 16}, {"distance_Å": 0.35, "screening": 0.112, "electrons": "26 σ, 24 π, 9 δ", "spin": 1, "S²": 0.75, "highest_filled_level_eV": -2.32, "dipole_D": 0.12, "starts_tried": 8}, {"distance_Å": 0.4, "screening": 0.0862, "electrons": "27 σ, 24 π, 8 δ", "spin": 1, "S²": 0.76, "highest_filled_level_eV": -2.89, "dipole_D": 0.41, "starts_tried": 9}, {"distance_Å": 0.45, "screening": 0.0669, "electrons": "27 σ, 24 π, 8 δ", "spin": 1, "S²": 0.76, "highest_filled_level_eV": -2.62, "dipole_D": 0.56, "starts_tried": 8}, {"distance_Å": 0.5, "screening": 0.053, "electrons": "27 σ, 24 π, 8 δ", "spin": 1, "S²": 0.76, "highest_filled_level_eV": -2.37, "dipole_D": 0.71, "next_configuration_eV": 0.83, "starts_tried": 9}, {"distance_Å": 0.6, "screening": 0.0352, "electrons": "26 σ, 25 π, 8 δ", "spin": 1, "S²": 0.75, "highest_filled_level_eV": -3.23, "dipole_D": 0.8, "starts_tried": 8}, {"distance_Å": 0.7, "screening": 0.0242, "electrons": "25 σ, 26 π, 8 δ", "spin": 3, "S²": 3.76, "highest_filled_level_eV": -6.81, "dipole_D": -0.63, "starts_tried": 14}, {"distance_Å": 0.8, "screening": 0.0165, "electrons": "25 σ, 26 π, 8 δ", "spin": 3, "S²": 3.75, "highest_filled_level_eV": -5.75, "dipole_D": -0.16, "next_configuration_eV": 0.89, "starts_tried": 12}, {"distance_Å": 0.9, "screening": 0.0111, "electrons": "25 σ, 26 π, 8 δ", "spin": 3, "S²": 3.76, "highest_filled_level_eV": -5.67, "dipole_D": -0.17, "starts_tried": 12}, {"distance_Å": 1.0, "screening": 0.0075, "electrons": "25 σ, 26 π, 8 δ", "spin": 3, "S²": 3.77, "highest_filled_level_eV": -4.95, "dipole_D": -1.17, "spin_in_other_methods": {"LDA": 1}, "next_configuration_eV": 0.37, "starts_tried": 14}, {"distance_Å": 1.1, "screening": 0.00497, "electrons": "26 σ, 25 π, 8 δ", "spin": 1, "S²": 1.05, "highest_filled_level_eV": -3.87, "dipole_D": -0.87, "spin_in_other_methods": {"Hartree–Fock": 3}, "next_configuration_eV": 0.04, "starts_tried": 15}, {"distance_Å": 1.2, "screening": 0.00321, "electrons": "27 σ, 24 π, 8 δ", "spin": 1, "S²": 0.76, "highest_filled_level_eV": -3.93, "dipole_D": 0.8, "spin_in_other_methods": {"Hartree–Fock": 3}, "next_configuration_eV": 0.52, "starts_tried": 15}, {"distance_Å": 1.3, "screening": 0.00204, "electrons": "27 σ, 24 π, 8 δ", "spin": 1, "S²": 0.76, "highest_filled_level_eV": -4.05, "dipole_D": 0.65, "spin_in_other_methods": {"Hartree–Fock": 3}, "next_configuration_eV": 0.86, "starts_tried": 14}, {"distance_Å": 1.4, "screening": 0.00124, "electrons": "27 σ, 24 π, 8 δ", "spin": 1, "S²": 0.76, "highest_filled_level_eV": -4.16, "dipole_D": 0.45, "spin_in_other_methods": {"Hartree–Fock": 3}, "starts_tried": 14}, {"distance_Å": 1.5, "screening": 0.000692, "electrons": "27 σ, 24 π, 8 δ", "spin": 1, "S²": 0.76, "highest_filled_level_eV": -4.28, "dipole_D": 0.24, "spin_in_other_methods": {"Hartree–Fock": 3}, "starts_tried": 14}, {"distance_Å": 1.6, "screening": 0.000317, "electrons": "27 σ, 24 π, 8 δ", "spin": 1, "S²": 0.76, "highest_filled_level_eV": -4.37, "dipole_D": 0.03, "spin_in_other_methods": {"Hartree–Fock": 3}, "starts_tried": 14}, {"distance_Å": 1.8, "screening": -0.000105, "electrons": "27 σ, 24 π, 8 δ", "spin": 1, "S²": 0.76, "highest_filled_level_eV": -4.01, "dipole_D": -0.33, "spin_in_other_methods": {"Hartree–Fock": 3}, "next_configuration_eV": 0.47, "starts_tried": 14}, {"distance_Å": 2.0, "screening": -0.000292, "electrons": "28 σ, 24 π, 7 δ", "spin": 1, "S²": 0.78, "highest_filled_level_eV": -4.58, "dipole_D": 0.01, "next_configuration_eV": 0.1, "starts_tried": 17}]}, "convergence_with_the_basis": [{"distance_Å": 0.4, "r²SCAN_eV": {"double_zeta": 2740.8, "triple_zeta": 2692.2, "quadruple_zeta": 2688.7}, "triple_over_quadruple_in_%": 0.1}, {"distance_Å": 0.8, "r²SCAN_eV": {"double_zeta": 260.4, "triple_zeta": 257.5, "quadruple_zeta": 257.2}, "triple_over_quadruple_in_%": 0.1}, {"distance_Å": 1.2, "r²SCAN_eV": {"double_zeta": 33.66, "triple_zeta": 33.46, "quadruple_zeta": 33.4}, "triple_over_quadruple_in_%": 0.2}, {"distance_Å": 1.6, "r²SCAN_eV": {"double_zeta": 2.506, "triple_zeta": 2.48, "quadruple_zeta": 2.472}, "triple_over_quadruple_in_%": 0.3}], "against_VASP": {"about": "How close VASP's PAW files can come. These are other runs than those above: r²SCAN without spin and with Fermi smearing of 0.3 eV, for the pair and its atoms, so that both codes treat spin and occupations alike. The values are free energies. VASP had its PBE-made files, a cubic box of 11 Å and the stated cutoff. Its error is against PySCF with all electrons, and includes those of its frozen cores, its overlapping spheres, its cutoff and its box, and that of PySCF's basis. The box's reached 3.5% in tests with Cs, at 3 eV. VASP's error is given as a percentage only where the all-electron repulsion is over 3 eV. A null is a run that didn't converge or finish, as VASP's may not where its spheres overlap far.", "values": [{"distance_Å": 0.9, "all_electrons_eV": 154.9, "VASP_eV": {"Ni and Ga at 400 eV": 62.26, "Ni_pv and Ga_d at 400 eV": 135.1, "Ni_sv_GW and Ga_sv_GW at 900 eV": 178.6}, "error_in_%": {"Ni and Ga at 400 eV": -59.8, "Ni_pv and Ga_d at 400 eV": -12.8, "Ni_sv_GW and Ga_sv_GW at 900 eV": 15.3}}, {"distance_Å": 1.0, "all_electrons_eV": 93.79, "VASP_eV": {"Ni and Ga at 400 eV": 35.44, "Ni_pv and Ga_d at 400 eV": 74.84, "Ni_sv_GW and Ga_sv_GW at 900 eV": 95.52}, "error_in_%": {"Ni and Ga at 400 eV": -62.2, "Ni_pv and Ga_d at 400 eV": -20.2, "Ni_sv_GW and Ga_sv_GW at 900 eV": 1.8}}, {"distance_Å": 1.1, "all_electrons_eV": 56.11, "VASP_eV": {"Ni and Ga at 400 eV": 19.96, "Ni_pv and Ga_d at 400 eV": 42.93, "Ni_sv_GW and Ga_sv_GW at 900 eV": 53.95}, "error_in_%": {"Ni and Ga at 400 eV": -64.4, "Ni_pv and Ga_d at 400 eV": -23.5, "Ni_sv_GW and Ga_sv_GW at 900 eV": -3.8}}, {"distance_Å": 1.2, "all_electrons_eV": 33.3, "VASP_eV": {"Ni and Ga at 400 eV": 11.52, "Ni_pv and Ga_d at 400 eV": 26.07, "Ni_sv_GW and Ga_sv_GW at 900 eV": 31.93}, "error_in_%": {"Ni and Ga at 400 eV": -65.4, "Ni_pv and Ga_d at 400 eV": -21.7, "Ni_sv_GW and Ga_sv_GW at 900 eV": -4.1}}, {"distance_Å": 1.3, "all_electrons_eV": 19.48, "VASP_eV": {"Ni and Ga at 400 eV": 6.914, "Ni_pv and Ga_d at 400 eV": 16.48, "Ni_sv_GW and Ga_sv_GW at 900 eV": 19.06}, "error_in_%": {"Ni and Ga at 400 eV": -64.5, "Ni_pv and Ga_d at 400 eV": -15.4, "Ni_sv_GW and Ga_sv_GW at 900 eV": -2.2}}, {"distance_Å": 1.4, "all_electrons_eV": 10.98, "VASP_eV": {"Ni and Ga at 400 eV": 4.133, "Ni_pv and Ga_d at 400 eV": 10.28, "Ni_sv_GW and Ga_sv_GW at 900 eV": 10.97}, "error_in_%": {"Ni and Ga at 400 eV": -62.4, "Ni_pv and Ga_d at 400 eV": -6.3, "Ni_sv_GW and Ga_sv_GW at 900 eV": -0.1}}, {"distance_Å": 1.5, "all_electrons_eV": 5.673, "VASP_eV": {"Ni and Ga at 400 eV": 2.185, "Ni_pv and Ga_d at 400 eV": 5.876, "Ni_sv_GW and Ga_sv_GW at 900 eV": 5.76}, "error_in_%": {"Ni and Ga at 400 eV": -61.5, "Ni_pv and Ga_d at 400 eV": 3.6, "Ni_sv_GW and Ga_sv_GW at 900 eV": 1.5}}, {"distance_Å": 1.6, "all_electrons_eV": 2.345, "VASP_eV": {"Ni and Ga at 400 eV": 0.697, "Ni_pv and Ga_d at 400 eV": 2.688, "Ni_sv_GW and Ga_sv_GW at 900 eV": 2.421}}, {"distance_Å": 1.8, "all_electrons_eV": -0.995, "VASP_eV": {"Ni and Ga at 400 eV": -1.314, "Ni_pv and Ga_d at 400 eV": -0.881, "Ni_sv_GW and Ga_sv_GW at 900 eV": -0.964}}, {"distance_Å": 2.0, "all_electrons_eV": -2.161, "VASP_eV": {"Ni and Ga at 400 eV": -2.242, "Ni_pv and Ga_d at 400 eV": -2.13, "Ni_sv_GW and Ga_sv_GW at 900 eV": -2.143}}, {"distance_Å": 2.2, "all_electrons_eV": -2.437, "VASP_eV": {"Ni and Ga at 400 eV": -2.456, "Ni_pv and Ga_d at 400 eV": -2.424, "Ni_sv_GW and Ga_sv_GW at 900 eV": -2.421}}]}, "notes_on_the_results": {"doubts": ["The free Ni atom was run several times, for different pairs, and ended in determinants within 0.001 eV of each other, which differ in how its open shell is filled. Their highest filled levels run from -5.02 to -4.99 eV, so that level is unsure by 0.6%.", "CCSD(T) gave no result at 0.25, 0.3 Å, as it or its Hartree–Fock run didn't converge, or its frozen orbitals had no gap above them in the smaller basis.", "At 1.4, 1.5, 1.6, 1.8, 2 Å MP2 is over 1.5 eV and over 10% from CCSD(T), so its second order isn't enough there."]}, "run_times": ["a free atom's levels in PySCF, in r²SCAN and then Hartree–Fock, to choose its frozen core, 2 runs (1 atoms): 3 to 14 s each on 16 vCPUs (AMD EPYC).", "all-electron runs of a free atom in PySCF: a search of its configurations in r²SCAN, and then LDA, PBE0, ωB97M-V, Hartree–Fock, MP2 and CCSD(T), 2 runs (1 atoms): 23 to 80 s each on 16 vCPUs (AMD EPYC).", "all-electron runs of the pair at each distance in PySCF: a search of its configurations in r²SCAN, and then LDA, PBE0, ωB97M-V, Hartree–Fock, MP2 and CCSD(T) (2 atoms): 2,429 s on 32 vCPUs (Intel Xeon).", "a search of the pair's configurations, in all-electron Hartree–Fock in PySCF (2 atoms): 1,197 s on 16 vCPUs (AMD EPYC).", "all-electron runs of a free atom in PySCF, from each high-spin filling of its s and d orbitals: r²SCAN, LDA, PBE0, ωB97M-V, Hartree–Fock, MP2 and CCSD(T) (1 atoms): 100 s on 16 vCPUs (AMD EPYC).", "all-electron r²SCAN single points without spin in PySCF, of the pair and its atoms (2 atoms): 109 s on 16 vCPUs (AMD EPYC)."]}